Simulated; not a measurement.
{"formula": "K3TaO4", "space_group": "I-42m", "property": "relaxed structure and formation energy", "method": {"name": "r²SCAN", "program": "dft", "known_error": "On oxides and halides in our tests, it missed measured formation enthalpies by 0.07 eV per atom and volumes by 1% on average. Its competing phases and elements may have used any of our builds. Put on one zero, their energies agreed within 0.13 meV per atom in nine of ten, but about one magnetic run in fifty ended in another state."}, "notes": ["A learned potential took the relaxation's first steps, and DFT finished it. No distortion of lower symmetry was looked for, except any that an order of spins or orbitals brings, so the crystal may be unstable against one.", "The values with spin–orbit coupling rest on a further run, with no atom moved. All the others leave it out.", "The hull is built from a list of measured and predicted phases of these elements, in the same method. Most of those were relaxed by a learned potential and then loosely by DFT, which in a few left the potential's cell as it was.", "In our tests the cohesive energies of 22 transition metals missed by 0.4 eV per atom on average, and a compound carries its elements' errors in proportion.", "A label such as K1 counts that element's sites, in the structure's order.", "The formation energy is relative to bcc K, bcc Ta and O₂ molecules.", "In a wide-gap oxide of Ti, V, Nb, Ta, Mo or W, the gap in r²SCAN is typically 0 to 15% below the measured edge of absorption, by our tests."], "structure": {"cell": {"a": 5.686, "c": 10.727}, "sites": [["K", "2a", 0, 0, 0], ["K", "4d", 0, 0.5, 0.25], ["Ta", "2b", 0, 0, 0.5], ["O", "8i", 0.1894, 0.1894, 0.4005]], "relaxed_in": "r²SCAN", "before_relaxation": {"source": "a calculated one from the Open Quantum Materials Database", "space_group": "I-42m", "cell": {"a": 5.674, "c": 10.673}, "sites": [["K", "2a", 0, 0, 0], ["K", "4d", 0, 0.5, 0.25], ["Ta", "2b", 0, 0, 0.5], ["O", "8i", 0.1914, 0.1914, 0.3993]]}}, "values": {"formation_energy_eV_per_atom": -2.411, "energy_above_hull_meV_per_atom": 49, "cohesive_energy_eV_per_atom": 5.14, "band_gap_eV": 3.98, "gap_is_direct": false, "least_direct_gap_eV": 4.03, "density_g_per_cm3": 3.47, "volume_Å3_per_atom": 21.68, "magnetic_order": "none", "formation_energy_with_spin_orbit_eV_per_atom": -2.41, "band_gap_with_spin_orbit_eV": 3.98, "least_direct_gap_with_spin_orbit_eV": 4.03, "dimensions_of_bonding": 3, "is_polar": false, "nearest_neighbours_Å": {"Ta–O": 1.86, "K–O": 2.62}, "neighbours": {"K1": "4 O at 2.72 Å [KO₄, with angles of 99 and 134°]", "K2": "4 O at 2.62 Å [KO₄ tetrahedron, angles 104 to 112°]", "Ta": "4 O at 1.86 Å [TaO₄ tetrahedron]", "O": "1 Ta at 1.86 Å and 3 K (2 at 2.62 and 1 at 2.72 Å)"}, "shortest_distances_of_other_pairs_Å": {"K–K": 3.91, "K–Ta": 3.91}, "lowest_mixture_of_other_formulas": [{"formula": "K5TaO5", "space_group": "C2/c", "share_of_atoms": 0.688, "formation_energy_eV_per_atom": -2.134, "structure_is_by_analogy": true}, {"formula": "KTaO3", "space_group": "Pm-3m", "share_of_atoms": 0.312, "formation_energy_eV_per_atom": -2.928, "structure_is_from": "the Materials Project"}], "energy_above_that_mixture_meV_per_atom": -29}, "notes_on_the_results": {"notes": ["The crystal lies 49 meV per atom above another structure of this formula, one built by analogy with a form of K₃BiO₄, in space group P-1. That structure has a formation energy of −2.459 eV per atom and 17.8 Å³ per atom, and is listed with 16 atoms in its primitive cell. On its own mesh of k-points, that structure's gap is 4.3 eV in r²SCAN.", "No moments survive from a start with parallel spins.", "The band gap is indirect, from the zone-boundary point k = (0, 0, 1) to Γ. The least direct gap lies at Γ. Here k is in the reciprocal axes of the conventional cell."]}, "run_times": {"relaxation_and_ground_state": ["The learned potential PET-MAD, first guess at the structure, which DFT may not use (8 atoms): 14 s on 4 vCPUs (AMD EPYC).", "r²SCAN single point, 3 runs (8 atoms): from 5 s (32 k-points) to 15 s (75 k-points, spin-polarised) on 4 vCPUs (Intel Xeon), summing to 32 s.", "r²SCAN relaxation (8 atoms, 75 k-points, 5 steps): 15 s on 4 vCPUs (Intel Xeon).", "r²SCAN single point with band energies, 2 runs (8 atoms, 75 k-points): 10 s (bands at 6 k-points) and 17 s (bands at 39 k-points) on 4 vCPUs (Intel Xeon).", "r²SCAN+SOC single point with band energies (8 atoms, 32 k-points, bands at 9 k-points): 11 s on 4 vCPUs (Intel Xeon).", "Together these used 6.6 vCPU-minutes."]}}